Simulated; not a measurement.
{"material": "amorphous SiO₂/largely crystalline HfO₂ with an oxide layer of 75% Sr and 25% Nb", "family": "dipole layers between amorphous silica and largely crystalline hafnia", "design": {"dopant": "Nb", "codopant": "Sr", "share": 75}, "added_cations_1e14_per_cm2": {"Nb": 1.81, "Sr": 5.44}, "method": "Learned potentials made this structure. NEP89 quenched the two films, and PET-MAD relaxed them, and then, with every mass set to 25 u, melted the middle of the stack at 5000 K, held it at 3200 K for 4.5 ps, cooled it to 1400 K in 9 ps and then to 100 K, and relaxed it. r²SCAN at 500 eV (PAW, Γ point, dipole correction) then relaxed it for up to 12 steps, towards 0.12 eV/Å. Atoms tagged 0 stayed where the potentials put them, and those tagged 2 moved as one body. The undoped stacks' and crystalline oxides' values were calculated beforehand in the DFT code, with the same PAW files. A threshold shift is the vacuum step of a blank, which is the same stack with a layer of HfO₂, less this stack's.", "check_against_measurements": "This method missed its check: for six elements, differences between mean shifts were 0.32 V off, where 0.25 was allowed and predicting no change gives 0.44. That supports a large change's direction, and not its size. The other quantities are unchecked. No measured shift was compared for Nb. Measured with Sr alone, in other stacks: the most negative of five caps of unknown dose (Kirsch et al., Applied Physics Letters, 2008), whose shifts were 0.25 to 0.6 V in size (Sivasubramani et al., VLSI Symposium 2007).", "limits": "There is no silicon channel, gate metal or fixed charge, and the layer was put at the interface by hand. The potentials have no explicit long-range electrostatics. PET-MAD's energies favour large dipoles more than r²SCAN's do, so it probably exaggerates differences between layers. The slab's free faces can set its gap. The melt's height is fixed by an assumed volume for each oxide, which the added thickness mostly repeats.", "note": "This is one small glass. Its step scatters from glass to glass by 0.6 to 1.2 V, depending on the layer, so only the mean of many is a prediction. A state's shares are as the DFT code divides it among the atoms, and another division would give other shares.", "zero_of_the_shifts": "The blank only adds HfO₂ to HfO₂, which should shift nothing, yet its vacuum step lies 0.26 ± 0.05 V from that of the stack with no layer, for an unknown cause. So the zero of these shifts is unsure by about that much, and those from the blank were mostly more negative than the measured ones.", "threshold_shift_of_all_cells_V": {"mean": -0.974, "standard_error": 0.083, "cells": 128, "mean_from_the_stack_with_no_layer": -0.709}, "r2SCAN": {"vacuum_step_hafnia_less_silica_eV": 0.036, "slab_gap_eV": 3.919, "highest_filled_state_shares": {"O": 0.94, "Si": 0.0, "Hf": 0.05, "Sr": 0.01, "Nb": 0.0}, "lowest_empty_state_shares": {"O": 0.35, "Si": 0.01, "Hf": 0.06, "Sr": 0.02, "Nb": 0.57}, "threshold_shift_V": -1.004, "largest_force_left_eV_per_angstrom": 0.083, "dopants": {"Nb": {"effective_coordination_number": 4.37, "oxygen_bond_angstrom": 1.892, "share_of_its_oxygens_on_Si": 0.22, "share_of_its_oxygens_on_Hf": 0.56}, "Sr": {"effective_coordination_number": 4.92, "oxygen_bond_angstrom": 2.508, "share_of_its_oxygens_on_Si": 0.33, "share_of_its_oxygens_on_Hf": 0.57}}, "Si_O_Si_bridges": 45, "oxygens_on_one_Si": 6, "O_O_bonds": 0}, "structure_from_the_learned_potentials": {"cell_angstrom": [10.5, 10.5, 29.0], "elements": "O O O Si O O Si O O Si Si Si O O Si Si O Si O Si O Si Si Si O O Si O Si O O O Si Si O O Si O O Si O O Si O O O O O O O O O O Si O Si Si O O Si O O O O O O O O Si O O O O Hf Hf O O O O O O O O Hf Hf O O Hf O O O Hf O O O O Hf Hf O O O O Hf O Hf O O O Hf O Hf Hf O O O O O Hf Hf Hf O O O Hf Hf O O Hf O Hf O O O Hf O Hf O O O O Hf O Hf O Sr O O Sr O O Sr O O O O Sr O O Sr O Nb Sr Nb", "tags": "0110111100111100010000100000110111010111101111010000110011100111100010102121122122212112121111111122221112222122121112211221221112222211211222111111111111111111111", "positions_angstrom": [[9.99, 1.163, 5.268], [7.052, 1.212, 10.932], [2.416, 0.63, 11.831], [6.334, 0.602, 7.058], [10.321, 8.23, 9.188], [8.137, 5.406, 12.621], [7.539, 4.394, 13.747], [0.563, 9.432, 11.324], [8.33, 4.993, 7.761], [7.31, 4.896, 9.025], [0.097, 1.703, 9.129], [4.313, 8.469, 9.845], [8.468, 9.563, 10.577], [0.502, 2.804, 10.185], [10.016, 8.405, 7.649], [2.273, 7.023, 6.878], [2.165, 5.665, 5.98], [7.975, 6.577, 11.541], [5.89, 4.426, 8.344], [10.462, 2.546, 6.057], [2.137, 4.033, 8.05], [7.879, 7.685, 5.835], [3.996, 4.106, 11.383], [8.198, 4.75, 6.144], [9.816, 9.944, 7.148], [5.176, 10.099, 6.506], [4.969, 8.501, 6.728], [7.59, 0.715, 6.04], [6.774, 2.787, 11.285], [7.445, 6.183, 10.028], [8.616, 7.689, 7.272], [5.174, 3.005, 11.356], [1.017, 3.874, 11.259], [9.833, 8.624, 10.639], [2.608, 6.528, 8.403], [7.518, 3.678, 10.143], [9.007, 10.452, 5.823], [2.559, 3.466, 11.81], [3.818, 4.67, 9.889], [7.824, 0.359, 9.775], [6.44, 9.991, 13.214], [3.49, 7.952, 6.284], [3.715, 6.828, 12.398], [9.431, 7.306, 11.452], [9.098, 1.24, 9.448], [4.653, 7.999, 13.105], [8.546, 9.016, 5.071], [0.076, 3.952, 12.494], [6.987, 0.029, 8.423], [0.841, 7.789, 6.927], [8.214, 6.169, 5.301], [1.482, 3.083, 5.697], [3.774, 7.234, 10.787], [5.877, 8.8, 12.338], [6.249, 7.796, 5.99], [5.566, 3.624, 6.945], [2.446, 5.142, 9.192], [7.005, 7.639, 12.232], [1.157, 0.511, 9.344], [2.477, 4.132, 6.465], [10.492, 2.224, 7.64], [7.299, 3.008, 12.832], [5.456, 9.173, 10.788], [3.003, 9.436, 9.812], [4.407, 5.319, 12.38], [5.664, 2.043, 7.258], [4.088, 3.887, 6.317], [4.992, 8.235, 8.317], [1.843, 10.253, 10.6], [6.736, 4.058, 5.897], [1.297, 5.214, 10.33], [9.41, 3.754, 5.714], [3.555, 0.432, 21.915], [8.969, 0.322, 19.753], [2.143, 5.689, 22.4], [2.152, 5.719, 16.318], [7.598, 9.201, 20.253], [8.763, 2.19, 23.88], [8.765, 9.186, 23.881], [2.355, 5.688, 20.173], [1.028, 0.439, 22.115], [6.279, 3.94, 22.115], [0.706, 9.19, 23.927], [6.357, 9.299, 18.348], [10.059, 0.438, 23.507], [10.16, 9.169, 20.113], [2.582, 3.806, 18.18], [2.144, 9.189, 22.4], [10.337, 2.262, 16.786], [8.764, 5.69, 23.882], [7.555, 0.45, 18.242], [8.973, 3.823, 19.801], [7.613, 2.206, 20.254], [8.75, 4.027, 14.856], [8.176, 5.658, 20.183], [6.553, 2.435, 16.337], [3.805, 7.374, 19.903], [6.284, 2.19, 18.553], [8.807, 7.433, 21.922], [3.514, 9.187, 23.873], [8.807, 0.434, 21.924], [0.705, 2.19, 23.928], [1.115, 9.086, 18.604], [5.22, 3.827, 18.201], [1.535, 5.738, 18.205], [6.28, 0.441, 22.114], [3.554, 3.936, 21.917], [1.026, 3.939, 22.112], [4.807, 7.439, 23.502], [10.149, 2.016, 19.843], [7.395, 9.19, 22.408], [2.142, 2.19, 22.399], [10.047, 10.384, 18.003], [5.953, 2.189, 23.928], [4.91, 5.793, 19.87], [6.389, 5.044, 14.638], [2.141, 0.529, 18.373], [4.806, 0.438, 23.5], [10.059, 3.938, 23.506], [1.146, 2.355, 18.548], [2.377, 2.233, 20.263], [1.028, 7.438, 22.114], [6.28, 7.44, 22.116], [3.929, 3.993, 19.77], [4.807, 3.939, 23.501], [5.954, 5.688, 23.929], [1.194, 9.103, 16.506], [10.197, 10.294, 15.981], [3.452, 10.488, 14.576], [7.394, 2.19, 22.406], [3.512, 2.187, 23.87], [3.514, 5.69, 23.872], [0.707, 5.688, 23.926], [10.059, 7.438, 23.506], [2.693, 7.557, 18.228], [8.88, 7.531, 19.72], [3.556, 7.435, 21.915], [4.895, 2.156, 20.097], [0.064, 7.164, 18.564], [8.804, 3.937, 21.924], [7.394, 5.69, 22.408], [5.953, 9.191, 23.928], [3.684, 0.484, 19.728], [2.404, 9.22, 20.27], [7.536, 7.306, 15.712], [8.103, 3.391, 18.025], [2.786, 2.751, 14.534], [5.799, 0.339, 15.385], [8.481, 1.068, 15.302], [5.02, 0.588, 18.082], [3.099, 8.03, 15.606], [9.079, 9.025, 15.057], [5.712, 8.718, 16.536], [4.891, 9.078, 19.692], [0.63, 0.649, 14.286], [8.749, 0.201, 13.078], [0.122, 4.323, 18.766], [7.732, 7.775, 18.104], [1.163, 4.845, 14.316], [2.425, 6.752, 13.319], [2.349, 1.135, 13.748], [4.43, 4.072, 16.009], [8.508, 2.691, 16.229]]}, "structure_after_r2SCAN": {"cell_angstrom": [10.5, 10.5, 29.0], "elements": "O O O Si O O Si O O Si Si Si O O Si Si O Si O Si O Si Si Si O O Si O Si O O O Si Si O O Si O O Si O O Si O O O O O O O O O O Si O Si Si O O Si O O O O O O O O Si O O O O Hf Hf O O O O O O O O Hf Hf O O Hf O O O Hf O O O O Hf Hf O O O O Hf O Hf O O O Hf O Hf Hf O O O O O Hf Hf Hf O O O Hf Hf O O Hf O Hf O O O Hf O Hf O O O O Hf O Hf O Sr O O Sr O O Sr O O O O Sr O O Sr O Nb Sr Nb", "tags": "0110111100111100010000100000110111010111101111010000110011100111100010102121122122212112121111111122221112222122121112211221221112222211211222111111111111111111111", "positions_angstrom": [[9.99, 1.163, 5.268], [7.079, 1.199, 10.915], [2.491, 0.666, 11.668], [6.334, 0.602, 7.058], [10.344, 8.21, 9.173], [8.185, 5.372, 12.483], [7.594, 4.425, 13.659], [0.585, 9.459, 11.278], [8.33, 4.993, 7.761], [7.31, 4.896, 9.025], [0.121, 1.672, 9.111], [4.325, 8.44, 9.833], [8.48, 9.533, 10.53], [0.556, 2.75, 10.17], [10.016, 8.405, 7.649], [2.273, 7.023, 6.878], [2.165, 5.665, 5.98], [8.007, 6.59, 11.482], [5.89, 4.426, 8.344], [10.462, 2.546, 6.057], [2.137, 4.033, 8.05], [7.879, 7.685, 5.835], [4.013, 4.052, 11.343], [8.198, 4.75, 6.144], [9.816, 9.944, 7.148], [5.176, 10.099, 6.506], [4.969, 8.501, 6.728], [7.59, 0.715, 6.04], [6.771, 2.77, 11.256], [7.448, 6.209, 9.979], [8.616, 7.689, 7.272], [5.162, 2.923, 11.283], [1.03, 3.846, 11.237], [9.864, 8.626, 10.618], [2.608, 6.528, 8.403], [7.517, 3.673, 10.125], [9.007, 10.452, 5.823], [2.57, 3.44, 11.784], [3.815, 4.64, 9.862], [7.843, 0.345, 9.762], [6.447, 9.958, 13.185], [3.49, 7.952, 6.284], [3.763, 6.75, 12.334], [9.467, 7.309, 11.424], [9.124, 1.216, 9.441], [4.689, 7.916, 13.064], [8.546, 9.016, 5.071], [0.084, 3.9, 12.462], [6.987, 0.029, 8.423], [0.841, 7.789, 6.927], [8.214, 6.169, 5.301], [1.482, 3.083, 5.697], [3.842, 7.167, 10.733], [5.886, 8.769, 12.316], [6.249, 7.796, 5.99], [5.566, 3.624, 6.945], [2.446, 5.139, 9.19], [7.048, 7.642, 12.196], [1.178, 0.468, 9.246], [2.477, 4.132, 6.465], [10.492, 2.224, 7.64], [7.263, 3.028, 12.796], [5.441, 9.168, 10.782], [2.988, 9.354, 9.757], [4.484, 5.254, 12.325], [5.664, 2.043, 7.258], [4.088, 3.887, 6.317], [4.992, 8.235, 8.317], [1.869, 10.24, 10.52], [6.736, 4.058, 5.897], [1.289, 5.192, 10.313], [9.41, 3.754, 5.714], [3.712, 0.498, 21.674], [9.12, 0.393, 19.526], [2.299, 5.754, 22.159], [2.327, 5.762, 16.134], [7.746, 9.274, 20.005], [8.92, 2.256, 23.639], [8.922, 9.252, 23.64], [2.515, 5.751, 19.94], [1.184, 0.505, 21.874], [6.435, 4.006, 21.874], [0.862, 9.255, 23.686], [6.517, 9.384, 18.132], [10.216, 0.504, 23.266], [10.31, 9.233, 19.887], [2.744, 3.863, 17.954], [2.3, 9.254, 22.16], [10.495, 2.321, 16.549], [8.921, 5.756, 23.641], [7.706, 0.538, 18.003], [9.135, 3.884, 19.578], [7.772, 2.271, 20.026], [8.834, 4.066, 14.71], [8.344, 5.723, 19.929], [6.675, 2.51, 16.126], [3.967, 7.451, 19.671], [6.427, 2.265, 18.349], [8.964, 7.499, 21.682], [3.67, 9.252, 23.632], [8.964, 0.5, 21.683], [0.862, 2.255, 23.687], [1.258, 9.14, 18.386], [5.393, 3.914, 18.006], [1.684, 5.798, 18.012], [6.436, 0.507, 21.874], [3.711, 4.002, 21.676], [1.183, 4.004, 21.871], [4.964, 7.504, 23.261], [10.308, 2.078, 19.603], [7.552, 9.255, 22.167], [2.298, 2.255, 22.159], [10.186, 10.439, 17.782], [6.11, 2.255, 23.687], [5.064, 5.873, 19.646], [6.481, 5.157, 14.524], [2.296, 0.592, 18.122], [4.963, 0.503, 23.26], [10.216, 4.004, 23.265], [1.303, 2.416, 18.318], [2.528, 2.293, 20.02], [1.185, 7.504, 21.873], [6.437, 7.506, 21.876], [4.086, 4.061, 19.549], [4.964, 4.004, 23.26], [6.11, 5.754, 23.688], [1.331, 9.142, 16.286], [10.336, 10.312, 15.774], [3.492, 10.452, 14.344], [7.55, 2.256, 22.166], [3.669, 2.252, 23.63], [3.671, 5.756, 23.631], [0.864, 5.753, 23.686], [10.216, 7.504, 23.265], [2.833, 7.623, 18.005], [9.022, 7.596, 19.475], [3.713, 7.5, 21.674], [5.048, 2.218, 19.878], [0.211, 7.215, 18.348], [8.961, 4.003, 21.683], [7.551, 5.755, 22.168], [6.11, 9.257, 23.687], [3.828, 0.55, 19.494], [2.555, 9.293, 20.029], [7.574, 7.404, 15.478], [8.25, 3.434, 17.817], [2.955, 2.738, 14.439], [5.737, 0.457, 15.272], [8.579, 1.06, 15.158], [5.16, 0.666, 17.851], [3.227, 8.034, 15.433], [9.234, 9.035, 14.822], [5.795, 8.789, 16.346], [5.047, 9.153, 19.465], [0.71, 0.72, 14.084], [8.771, 0.144, 12.995], [0.271, 4.382, 18.524], [7.892, 7.874, 17.85], [1.19, 4.78, 14.296], [2.442, 6.656, 13.19], [2.438, 1.181, 13.585], [4.545, 4.195, 15.845], [8.632, 2.694, 16.055]]}, "run_times": ["melt and quench of 2 cells with the learned potential PET-MAD, 64 runs (163 atoms): 3,030 to 8,620 s each on 4 vCPUs (AMD EPYC, Intel Xeon).", "r²SCAN relaxation, 128 runs (163 atoms): 146 to 1,236 s each on 16 vCPUs (AMD EPYC, Intel Xeon).", "HSE06 single point, 4 runs (163 atoms): 432 to 804 s each on 16 vCPUs (AMD EPYC)."]}